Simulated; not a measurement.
{"what": "the Ga 2p, Al 2p and O 1s XPS lines at a defect", "defect": "a vacancy of N", "place": "0.9 Å into the GaN from interface 2, the N face, (000-1), of GaN under Al₂O₃", "stack": "Al₂O₃ on GaN(0001)", "model": "The clean cell has 285 atoms and is 11.5 × 11.5 Å in the plane. It repeats 13 Å of GaN and 11 Å of amorphous Al₂O₃, with no vacuum. The cell is a periodic stack of 13 Å of GaN(0001), at its own r²SCAN lattice in the plane, and 11 Å of amorphous Al₂O₃, of about 3.2 g/cm³. The channel's two faces have 14 Ga–O, 12 N–Al, 3 N–H and 1 Ga–H bonds. The film has just enough oxygen to close every shell. The learned potentials NEP89 and PET-MAD melted the film and cooled it over about 110 ps, with restraints that kept the faces' chosen bonds, the layers and a small dipole, and hindered its crystallising. It was chosen from several such quenches for a clean gap and a weak field in the channel, in r²SCAN. r²SCAN made and undid 24 defects in it, to let it settle, and relaxed its atoms and its period. A real interface has many local structures, and this is only one model. The disorder of so small a cell leaves a built-in field of about 0.9 V/nm in the film, in HSE06, which shifts its levels with depth. The Al₂O₃ has partly ordered, following the crystal, with its O in five planes, so it is no true glass, though its band edges are taken as the glass's.", "method": "XPS binding energies by ΔSCF in VASP 6.6.1, with plane waves to 420 eV and PAW potentials, in the screened hybrid HSE06, the meta-GGA r²SCAN and the GGA PBEsol, each self-consistent. A binding energy is the total energy with one core electron taken from one atom, less the ground state's, with the atoms held. The valence electrons relax about the hole. The hole is spherical and has no spin, and the other core electrons are frozen, so there are no multiplets, spin–orbit splittings, satellites or widths. The structures were relaxed beforehand in our DFT code's HSE06. The runs have the one k-point (¼, ¼, ¼). The electron leaves the cell, and the hole's periodic images are removed by this study's own solution of Komsa and Pasquarello's model, with the layers' calculated optical permittivities. That leaves a lone hole at its nearest interface, with the thick layer on each side going on for ever, and with any layer of under 8.5 Å between them as it is. No layer has free carriers. The defect has the lowest form that a search found near its site, from starts that were built by rule or proposed by learned potentials. It's named as it was built, and its bonds show what it became. Only a few of the added and near atoms have a hole. Most near ones were picked for a bond to an added atom or for the largest change of their potential in our DFT code, so they aren't typical. Each charge has the spin that a search for lower electronic states found in our DFT code, and keeps it with the hole. Of the charges that stayed at the defect, those given are up to three that HSE06 has lowest as the Fermi level crosses the gap of GaN, with the one at its top, and the neutral one of a bare O vacancy. None under −4 was tried, and those over +4 only for some impurities and added protons. The defect's own images are removed by that model too, with static permittivities, and its cell is lined up with the clean stack at the far atoms. The PAW files are Al_GW, Ga_d, H, N and O. VASP's warning from BRMIX comes once, as a charged cell's run starts from neutral atoms' densities, and is harmless there. Where mixing didn't settle, a run went on by direct minimisation, and any error from FEXCP is that first try's.", "known_errors": "Against measurements, this study's HSE06 values (r²SCAN's at metals) were off on average by 0.32 eV (28.4%) in 55 shifts of atoms at interfaces or defects (with the right sign in 50 of the 51 of 0.3 eV or more), 0.33 eV (12.1%) in 16 shifts between layers (with the right sign in 16 of the 16 of 0.3 eV or more) and 0.42 eV (42% of a typical shift of 1 eV) in 38 lines counted from another element's or from a metal's Fermi level. Our marks are 25% with nine right signs in ten for each of the first two groups, and 0.5 eV for the third. By those, the first misses. Without GeO₂'s values, whose miss led us to change Ge's PAW file, the first group was 0.29 eV (26.6%) off, and the first misses. 49 more measured values have no calculated one. A measured peak's assignment to a bonding is itself often inferred, and some were measured on another shell, as Ga's and Ge's 3d. Of the shifts in the first two groups, Ga's 6 were 0.39 eV (55%) off, too small; O's 12 were 0.50 eV (32.1%) off. As a test of the frozen core, HSE06's shifts between gas molecules were set against all-electron ΔSCF in PySCF: Ga 2p was, on average over 2 shifts, 0.08 eV (5%) too large; Al 2p was, on average over 2 shifts, 0.15 eV (12%) off; O 1s was, on average over 15 shifts, 0.02 eV (1%) off. In r²SCAN, a cell of twice the area moved six shifts in three clean stacks by up to 0.04 eV (4% of a shift of 1 eV), and a 4 × 4 mesh of k-points by up to 0.01. A shift between two layers includes this model's interface dipole. Its error can only be judged from the band offsets, which have the functional's own error too. In our DFT code's HSE06 its barrier for holes from GaN into amorphous Al₂O₃, at its (0001) face, is 0.65 eV (60%) under the median of 5 laboratories' measurements, which span 1.4 eV. In our DFT code's HSE06 its barrier for holes from GaN into amorphous Al₂O₃, at its (000-1) face, is 0.56 eV (28%) under one laboratory's measurement. Over this study's defects the size checks average 0.02, 0.03 and 0.07 eV at charges 0, ±1 and ±2 (about 9, 3 and 6% of the initial-state changes), though far-reaching forms have none. At ±3 and ±4, where few have one, the correction for the defect's images averages 0.4 eV (25%). No higher charge has one, so those are the least sure. ", "notes": ["A hole and its periodic images can pull an empty level under the filled ones, and the lowest state then has electrons in that level, which sudden photoemission need not put there. Where that happened or was likely, or the run didn't settle, the value is instead that of the state which direct minimisation reaches from the ground state's orbitals, with no empty bands, of which VASP warns. That is so in r²SCAN and PBEsol for Ga29 in charge +3."], "conventions": "A shift is positive where the binding energy is higher, and counts from a layer's mean line in the clean stack: Ga 2p from that of the GaN and Al 2p and O 1s from that of the amorphous Al₂O₃. A mean line is that of the layer's regular inner atoms, with their mean initial state and the mean screening of up to three of them. A shift's initial-state part is that of the core's Kohn–Sham level in the ground state, and its final-state part is the rest, which comes from how the hole is screened. Each binding energy is calculated as a difference from the same line in a gas, and put on an absolute scale by the measured Al 2p at 79.33 eV in Al(C₅H₇O₂)₃ (as given in Schaaf, Lawrence Berkeley Laboratory preprint LBL-4176, 1975, on an old scale that is probably about 0.2 eV low) and O 1s at 539.9 eV in H₂O (as given in Huang, J. Chem. Theory Comput., 20, 7990, 2024). A shift uses no measured value. The valence edge of GaN is its bulk's, at the layer's middle in the clean stack, in each functional's own bands, and a crystal's includes spin–orbit coupling. Its distance from this cell's last filled level is our DFT code's, with r²SCAN's for PBEsol. A measurement from the Fermi level is higher by that level's height over the edge. An IAO charge is an atom's charge in our DFT code's intrinsic atomic orbitals, in HSE06, without the hole. Atoms keep their numbers in the clean stack. A depth counts from the plane that divides two layers, which an interface's own atoms can lie on either side of. Interface 1 is the Ga face, (0001), of GaN under Al₂O₃. Interface 2 is the N face, (000-1), of GaN under Al₂O₃. Added atoms follow the last. A change is an atom's binding energy with the defect, less its own in the clean stack. Places in Å count from the defect's centre, with z across the layers. A size check is what a cell of twice the area, relaxed again, would add to a line's initial-state part, going by the potential at that atom in our DFT code's HSE06. The values don't include it.", "mean_lines_of_the_clean_stack": [{"line": "Ga 2p", "layer": "GaN", "inner_atoms": 45, "of_which_a_hole_counts_in_the_mean": 1, "shift_eV": "the zero", "Ga 2p binding energy from the valence edge of GaN, less that of gaseous GaCl₃ from the vacuum, eV": {"HSE06": -11.11, "r²SCAN": -10.53, "PBEsol": -10.21}, "standard_deviation_of_their_initial_state_shifts_in_PBEsol_eV": 0.05, "slope_of_the_layer's_initial_state_shifts_along_z_in_PBEsol_eV_per_nm": -0.08, "part of the line that is screening by the other layers, in the continuum model, eV": 0.04}, {"line": "Al 2p", "layer": "amorphous Al₂O₃", "inner_atoms": 27, "of_which_a_hole_counts_in_the_mean": 3, "shift_eV": "the zero", "Al 2p binding energy from the valence edge of GaN, eV": {"HSE06": 72.97, "r²SCAN": 73.52, "PBEsol": 73.71}, "standard_deviation_of_their_initial_state_shifts_in_PBEsol_eV": 0.35, "slope_of_the_layer's_initial_state_shifts_along_z_in_PBEsol_eV_per_nm": 0.7, "part of the line that is screening by the other layers, in the continuum model, eV": -0.1}, {"line": "O 1s", "layer": "amorphous Al₂O₃", "inner_atoms": 40, "of_which_a_hole_counts_in_the_mean": 3, "shift_eV": "the zero", "O 1s binding energy from the valence edge of GaN, eV": {"HSE06": 529.45, "r²SCAN": 530.07, "PBEsol": 530.33}, "standard_deviation_of_their_initial_state_shifts_in_PBEsol_eV": 0.4, "slope_of_the_layer's_initial_state_shifts_along_z_in_PBEsol_eV_per_nm": 0.7, "part of the line that is screening by the other layers, in the continuum model, eV": -0.1}], "the_same_atoms_in_the_clean_stack": [{"atom": "Ga29", "place": "1.6 Å into the GaN from interface 2", "bonds_angstrom": {"N11": 1.943, "N44": 1.951, "N14": 1.956, "N13": 1.96}, "iao_charge": 0.84, "Ga 2p shift, eV": {"HSE06": 0.05, "r²SCAN": 0.05, "PBEsol": 0.05}, "parts_of_PBEsol's_shift_eV": {"initial_state": 0.01, "final_state": 0.04}}, {"atom": "Al251", "place": "1.2 Å into the amorphous Al₂O₃ from interface 2", "bonds_angstrom": {"O198": 1.835, "O187": 1.84, "O285": 1.864, "O250": 1.949, "N11": 2.068}, "iao_charge": 1.26, "Al 2p shift, eV": {"HSE06": 0.17, "r²SCAN": 0.17, "PBEsol": 0.15}, "parts_of_PBEsol's_shift_eV": {"initial_state": 0.42, "final_state": -0.27}}, {"atom": "O187", "place": "1.1 Å into the amorphous Al₂O₃ from interface 2", "bonds_angstrom": {"Al208": 1.768, "Al183": 1.809, "Al251": 1.84}, "bond_angles_degrees": [117, 117, 123], "iao_charge": -0.88, "O 1s shift, eV": {"HSE06": 0.21, "r²SCAN": 0.21, "PBEsol": 0.17}, "parts_of_PBEsol's_shift_eV": {"initial_state": 0.42, "final_state": -0.25}}], "with_the_defect": [{"charge": "+3", "net_spin_moment_mu_B": 0, "place": "0.9 Å into the GaN from interface 2", "new_bonds_angstrom": {"Al178–O217": 2.22}, "atoms_with_a_hole": [{"atom": "Ga29", "which": "2.4 Å from the defect's centre", "place": "1.8 Å into the GaN from interface 2", "bonds_angstrom": {"N44": 1.855, "N14": 1.86, "N13": 1.867}, "bond_angles_degrees": [114, 119, 122], "iao_charge": 0.91, "Ga 2p shift, eV": {"HSE06": 2.12, "r²SCAN": 1.97, "PBEsol": 1.88}, "parts_of_PBEsol's_shift_eV": {"initial_state": 2.03, "final_state": -0.15}, "change_eV": {"HSE06": 2.07, "r²SCAN": 1.93, "PBEsol": 1.83}, "parts_of_PBEsol's_change_eV": {"initial_state": 2.02, "final_state": -0.19}}, {"atom": "Al251", "which": "2.5 Å from the defect's centre", "place": "1.6 Å into the amorphous Al₂O₃ from interface 2", "bonds_angstrom": {"O250": 1.74, "O198": 1.777, "O187": 1.793, "O285": 1.801}, "iao_charge": 1.35, "Al 2p shift, eV": {"HSE06": 1.55, "r²SCAN": 1.48, "PBEsol": 1.41}, "parts_of_PBEsol's_shift_eV": {"initial_state": 1.45, "final_state": -0.04}, "change_eV": {"HSE06": 1.37, "r²SCAN": 1.31, "PBEsol": 1.25}, "parts_of_PBEsol's_change_eV": {"initial_state": 1.03, "final_state": 0.22}}, {"atom": "O187", "which": "2.5 Å from the defect's centre", "place": "1.0 Å into the amorphous Al₂O₃ from interface 2", "bonds_angstrom": {"Al251": 1.793, "Al208": 1.811, "Al183": 1.855}, "bond_angles_degrees": [112, 118, 128], "iao_charge": -0.88, "O 1s shift, eV": {"HSE06": 1.91, "r²SCAN": 1.83, "PBEsol": 1.69}, "parts_of_PBEsol's_shift_eV": {"initial_state": 2.0, "final_state": -0.31}, "change_eV": {"HSE06": 1.7, "r²SCAN": 1.62, "PBEsol": 1.52}, "parts_of_PBEsol's_change_eV": {"initial_state": 1.58, "final_state": -0.06}}], "near_atoms_angstrom": {"Ga25": [-0.63, -2.13, 0.78], "Ga29": [2.14, 0.63, 0.93], "Ga26": [-1.65, 1.57, 0.92], "Al251": [0.06, 0.02, -2.51], "O187": [0.44, 1.65, -1.86], "O198": [-1.62, -0.33, -2.03], "O285": [1.32, -1.2, -2.11], "N10": [0.86, -3.03, 0.07], "N13": [3.07, -0.71, 0.03], "N40": [-0.48, -1.76, 2.63], "N12": [-0.91, 3.08, 0.12], "N7": [-2.3, -2.25, -0.05], "N14": [2.17, 2.37, 0.25], "N8": [-3.15, 0.77, 0.15], "N44": [1.75, 0.53, 2.74], "N41": [-1.36, 1.31, 2.74], "Ga56": [-0.03, 0.01, 3.34]}, "PBEsol's initial-state changes of the near atoms' lines, with no hole, eV": {"Ga25 2p": 2.01, "Ga29 2p": 2.02, "Ga26 2p": 2.0, "Al251 2p": 1.03, "O187 1s": 1.58, "O198 1s": 1.16, "O285 1s": 1.41, "N10 1s": 1.37, "N13 1s": 1.41, "N40 1s": 1.37, "N12 1s": 1.36, "N7 1s": 1.27, "N14 1s": 1.3, "N8 1s": 1.3, "N44 1s": 1.36, "N41 1s": 1.34, "Ga56 2p": 1.21}}, {"charge": "+1", "net_spin_moment_mu_B": 0, "place": "0.9 Å into the GaN from interface 2", "atoms_with_a_hole": [{"atom": "Ga29", "which": "1.9 Å from the defect's centre", "place": "1.7 Å into the GaN from interface 2", "bonds_angstrom": {"N44": 1.927, "N14": 1.957, "N13": 1.972}, "bond_angles_degrees": [106, 106, 110], "iao_charge": 0.65, "Ga 2p shift, eV": {"HSE06": 0.52, "r²SCAN": 0.47, "PBEsol": 0.45}, "parts_of_PBEsol's_shift_eV": {"initial_state": 0.81, "final_state": -0.36}, "change_eV": {"HSE06": 0.48, "r²SCAN": 0.42, "PBEsol": 0.4}, "parts_of_PBEsol's_change_eV": {"initial_state": 0.8, "final_state": -0.4}, "size_check_eV": 0.01}, {"atom": "Al251", "which": "2.5 Å from the defect's centre", "place": "1.6 Å into the amorphous Al₂O₃ from interface 2", "bonds_angstrom": {"O250": 1.759, "O198": 1.781, "O187": 1.788, "O285": 1.801}, "iao_charge": 1.34, "Al 2p shift, eV": {"HSE06": 0.92, "r²SCAN": 0.89, "PBEsol": 0.85}, "parts_of_PBEsol's_shift_eV": {"initial_state": 0.95, "final_state": -0.1}, "change_eV": {"HSE06": 0.74, "r²SCAN": 0.72, "PBEsol": 0.69}, "parts_of_PBEsol's_change_eV": {"initial_state": 0.53, "final_state": 0.16}, "size_check_eV": 0.01}, {"atom": "O187", "which": "2.6 Å from the defect's centre", "place": "1.1 Å into the amorphous Al₂O₃ from interface 2", "bonds_angstrom": {"Al251": 1.788, "Al208": 1.802, "Al183": 1.846}, "bond_angles_degrees": [113, 119, 128], "iao_charge": -0.88, "O 1s shift, eV": {"HSE06": 1.09, "r²SCAN": 1.07, "PBEsol": 0.97}, "parts_of_PBEsol's_shift_eV": {"initial_state": 1.29, "final_state": -0.32}, "change_eV": {"HSE06": 0.88, "r²SCAN": 0.86, "PBEsol": 0.8}, "parts_of_PBEsol's_change_eV": {"initial_state": 0.87, "final_state": -0.07}, "size_check_eV": 0.03}], "near_atoms_angstrom": {"Ga25": [-0.52, -1.7, 0.71], "Ga29": [1.66, 0.52, 0.83], "Ga26": [-1.27, 1.23, 0.82], "Al251": [0.08, 0.03, -2.48], "O187": [0.46, 1.69, -1.94], "O198": [-1.63, -0.31, -2.11], "O285": [1.36, -1.19, -2.14], "N10": [0.85, -2.98, 0.08], "N13": [3.03, -0.69, 0.09], "N12": [-0.89, 3.02, 0.13], "N7": [-2.25, -2.21, -0.06], "N8": [-3.07, 0.77, 0.16], "N14": [2.16, 2.32, 0.27], "N40": [-0.47, -1.75, 2.68], "N44": [1.74, 0.53, 2.76], "N41": [-1.34, 1.3, 2.75], "Ga56": [-0.03, 0.01, 3.38]}, "PBEsol's initial-state changes of the near atoms' lines, with no hole, eV": {"Ga25 2p": 0.89, "Ga29 2p": 0.8, "Ga26 2p": 0.77, "Al251 2p": 0.53, "O187 1s": 0.87, "O198 1s": 0.6, "O285 1s": 0.81, "N10 1s": 0.54, "N13 1s": 0.5, "N12 1s": 0.45, "N7 1s": 0.47, "N8 1s": 0.41, "N14 1s": 0.43, "N40 1s": 0.36, "N44 1s": 0.32, "N41 1s": 0.29, "Ga56 2p": 0.27}}], "agreement_of_the_functionals_on_the_changes": {"margin": 0.1, "all methods": {"on_each_atom's_sign": {"agree": 6, "disagree": 0}, "on_each_pair's_order": {"agree": 15, "disagree": 0}}, "r²SCAN against HSE06": {"on_each_atom's_sign": {"agree": 6, "disagree": 0}, "on_each_pair's_order": {"agree": 15, "disagree": 0}, "mean_difference": -0.0633, "mean_absolute_difference_as_percent_of_the_mean_size": 5.2, "mean_absolute_difference_in_changes_between_atoms_as_percent_of_their_mean_size": 6.9}, "PBEsol against HSE06": {"on_each_atom's_sign": {"agree": 6, "disagree": 0}, "on_each_pair's_order": {"agree": 15, "disagree": 0}, "mean_difference": -0.125, "mean_absolute_difference_as_percent_of_the_mean_size": 10.4, "mean_absolute_difference_in_changes_between_atoms_as_percent_of_their_mean_size": 11.4}}, "median minutes for one hole on 32 CPUs, with each functional starting from the last one's orbitals": {"PBEsol": 5.5, "r²SCAN": 6.0, "HSE06": 46.0}, "run_times": ["single points of the ground state in VASP, in PBEsol, then r²SCAN, then HSE06, 3 runs (284 to 285 atoms): 4,113 to 4,684 s each on 32 vCPUs (AMD EPYC).", "single points with a core hole in VASP, in PBEsol, then r²SCAN, then HSE06, 16 runs (284 to 285 atoms): 2,356 to 4,448 s each on 32 vCPUs (AMD EPYC, Intel Xeon).", "single points with a core hole in VASP, in PBEsol, then r²SCAN (284 atoms): 1,256 s on 32 vCPUs (AMD EPYC).", "single points with a core hole and no empty bands in VASP, from PBEsol's ground state, in PBEsol, then r²SCAN (284 atoms): 910 s on 32 vCPUs (Intel Xeon)."]}